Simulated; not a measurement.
{"formula": "C18H6Ca3O12", "space_group": "R-3", "property": "surface energy and band edges", "of": {"face": "(0 0 0 1)", "termination": "Ca, with 3 O at 1.10 Å beneath it as cut"}, "method": {"name": "r²SCAN+rVV10 on a slab, with HSE06 for the band edges that are marked so", "program": "dft", "known_error": "In our tests on ten faces, ionisation energies were on average 0.4 eV off in HSE06 and 0.8 in r²SCAN, and up to 1.1 and 1.7 too low (MgO), and seven faces' affinities 0.3 and 0.4 eV off on average, and up to 0.9 and 1.2; the surface energy is untested."}, "notes": ["The band edges are the crystal's own, and leave out the face's states in the gap.", "The cut breaks 8.6 Ca–O (2.42 Å) bonds per nm², for the two new faces together.", "The slab is bare and stoichiometric. A learned potential (PET-OMat) chose its cut and starting positions, from which r²SCAN+rVV10 relaxed it, with its middle held. A reconstruction may have been missed.", "The remaining notes are on the crystal's structure and ground state.", "The gap in r²SCAN+rVV10 is typically 20 to 30% too narrow, by our tests."], "caution": "Some of these results are doubtful; see the notes after them.", "values": {"surface_energy_J_per_m2": 0.46, "ionisation_energy_eV": 7.89, "electron_affinity_eV": 4.18, "ionisation_energy_hse06_eV": 8.36, "electron_affinity_hse06_eV": 3.84, "gap_at_face_eV": 2.79, "filled_surface_states_above_valence_top_eV": 0.78, "empty_surface_states_below_conduction_bottom_eV": 0.15, "tensile_surface_stress_averaged_over_directions_N_per_m": -1.5, "outer_atoms_move_out_from_slab_middle_A": {"Ca": -1.67}}, "structure": {"cell": {"a": 8.981, "c": 18.837}, "sites": [["Ca", "3a", 0, 0, 0], ["Ca", "6c", 0, 0, 0.1757], ["H", "18f", 0.0162, 0.2832, 0.4117], ["C", "18f", 0.0037, 0.3559, 0.2471], ["C", "18f", 0.009, 0.1591, 0.409], ["C", "18f", 0.0091, 0.1597, 0.5906], ["O", "18f", 0.0005, 0.2182, 0.234], ["O", "18f", 0.0367, 0.8338, 0.0832]], "relaxed_in": "r²SCAN+rVV10", "starting_structure": "a measured one from the Crystallography Open Database", "slab": {"atoms": 117, "thickness_A": 18.8, "surface_cell": {"a": 8.98, "b": 8.98, "gamma": 120.0}}}, "ground_state": {"method": "r²SCAN+rVV10", "program": "dft", "energy_above_hull_meV_per_atom": 171, "magnetic_order": "none"}, "notes_on_the_results": {"notes": ["Relaxing moves Ca atoms by up to 1.7 Å, so the values are of a face that has rearranged, and may no longer end as it was cut."]}, "run_times": {"this_property": ["The learned potential PET-OMat, first guess at the structure, which DFT may not use (39 atoms): 19 s on 4 vCPUs (AMD EPYC).", "The learned potential PET-OMat, screening and relaxations of candidate slabs, 4 runs: from 5.6 min (at most 128 atoms, 1 face) to 18 min (at most 128 atoms, 8 faces) on 16 vCPUs (AMD EPYC), summing to 45 min.", "r²SCAN+rVV10 relaxation in a fixed cell, 6 runs (4 k-points, cell with vacuum): from 33 s (117 atoms, 9 steps) to 4.4 min (234 atoms, 8 steps) on 16 vCPUs (Intel Xeon), summing to 14 min.", "r²SCAN+rVV10 single point, 12 runs: from 10 s (39 atoms, 36 k-points) to 2.5 min (234 atoms, 6 k-points, cell with vacuum) on 16 vCPUs (Intel Xeon), summing to 9.5 min.", "r²SCAN+rVV10 single point with band energies, 4 runs: from 6 s (39 atoms, 3×3×3 k-mesh, bands at 1 k-point) to 5.2 min (234 atoms, 6 k-points, bands at 17 k-points, cell with vacuum) on 16 vCPUs (Intel Xeon), summing to 10 min.", "r²SCAN+rVV10 single point with band energies (39 atoms, 16 k-points, bands at 1 k-point): 9 s on 4 vCPUs (Intel Xeon).", "HSE06 single point with band energies (39 atoms, 16 k-points, bands at 3 k-points): 30 s on 16 vCPUs (Intel Xeon).", "HSE06 single point, 3 runs (cell with vacuum): from 43 s (78 atoms, 4 k-points) to 2.8 min (156 atoms, 2 k-points) on 16 vCPUs (Intel Xeon), summing to 6.3 min.", "Together these used 23 vCPU-hours.", "These runs were for 3 cuts of its faces together."]}}